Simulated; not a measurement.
{"material": "I-4 Ni₃P(100) on Pmmn CuTe(001)", "family": "joints between two conductors", "design": {"substrate": "CuTe", "film": "Ni3P", "fit": 1}, "method": "One abrupt interface between two stoichiometric slabs in vacuum, at 0 K, with the film strained to the substrate. Each crystal was relaxed beforehand in r²SCAN+rVV10 in VASP. The learned potential PET-MAD ranked its faces and endings, and with D3 chose the arrangement, and but for a ferromagnet set the film's thinning and inner displacements and each slab's far face, which DFT holds as they are. r²SCAN+rVV10 in our DFT code (PAW, 480 eV, dipole correction) relaxed up to 6 Å on each side of the interface, and the same atoms of each slab alone, for up to three pairs of endings. The values are those of the pair with the highest work of separation less what its two cuts cost in the potential.", "check_against_measurements": {"summary": "The works were compared with published values for 30 pairs. The 6 pairs of solid elements, whose values rest on estimated surface energies, were 0.27 J/m² off (root mean square), but the 24 of a metal on a carbide, nitride or boride, mostly measured as liquid drops and then raised by 28% (the median by which the solid metals' calculated surface energies exceed their liquids' measured surface tensions), were 1.3 J/m² too high on average, and their differences hardly beat predicting none (1.15 against 1.26 J/m²). The work functions of 41 faces, nearly all of elements, were 0.31 eV off, and 0.11 eV too low on average. Works between other compounds, and the distance, are unchecked. About a fifth of the library was added after this comparison: most of its magnets, ordered alloys and semimetals, every crystal of over 24 atoms, and those with Pr, Nd or a noble gas.", "properties": {"work of separation": {"bar": "missed, with an error in a change of 1.18 J/m², against a bar of 0.45 and 1.44 for predicting no change", "least_change_taken_as_resolved": "1.45 J/m²"}, "contact potential": {"bar": "missed, with an error in a change of 0.41 eV, against a bar of 0.30 and 0.82 for predicting no change", "least_change_taken_as_resolved": "0.45 eV"}}}, "warnings": ["Nothing tests whether the two crystals would react, or whether this interface could be grown. Other faces, endings or oxygen contents can give very different values."], "caution": "Some of these results are doubtful; see the notes after them.", "substrate": {"formula": "CuTe", "space_group": "Pmmn", "lattice_lengths_A": [3.195, 3.984, 7.101], "face": "(001)", "cells_in_the_ending": 1, "outer_planes_before_relaxing": "Te, Cu at 1.7 Å, Cu at 2.2 Å", "bare_work_function_eV": 4.69}, "film": {"formula": "Ni3P", "space_group": "I-4", "lattice_lengths_A": [8.844, 8.844, 4.317], "face": "(100)", "cells_in_the_ending": 1, "outer_planes_before_relaxing": "Ni₂, NiP at 0.7 Å, NiP at 1.3 Å, Ni₂ at 1.9 Å", "bare_work_function_eV": 4.77}, "fit": "2 cells of Ni₃P(100) on 6 of CuTe(001), with [001] along [120], in 76.4 Å² and 144 atoms; the film is strained by +4.2% and −4.0% in the plane and +0.2% along its normal", "values": {"work_of_separation_J_per_m2": 1.28, "shortest_distance_across_A": 2.38, "contact_potential_eV": 0.08}, "standard_errors": {}, "definitions": {"work_of_separation_J_per_m2": "The energy to part the interface into two relaxed slabs, with the film still strained.", "shortest_distance_across_A": "The shortest distance between an atom of the substrate and one of the film.", "contact_potential_eV": "The film's work function less the substrate's, on the bare faces that join."}, "search": ["the learned potential PET-MAD, with D3's dispersion, relaxed 30 placings of 3 pairs of endings, and has a work of separation of 1.44 J/m² for this one", "CuTe ends, before relaxing and in one cell of its face, in Te, Cu at 1.7 Å, Cu at 2.2 Å", "Ni₃P ends, before relaxing and in one cell of its face, in Ni₂, NiP at 0.7 Å, NiP at 1.3 Å, Ni₂ at 1.9 Å"], "other_endings": ["in the same DFT with Ni₃P ending in NiP, Ni at 0.4 Å, Ni₂ at 0.8 Å, Ni at 1.2 Å, which ranks 0.13 J/m² behind: contact potential +0.15 eV and work of separation 1.10 J/m²", "in the same DFT with Ni₃P ending in Ni, NiP at 0.4 Å, Ni at 0.7 Å, NiP at 1.3 Å, which ranks 0.18 J/m² behind: contact potential +0.10 eV and work of separation 1.14 J/m²"], "bonding": "shortest distance across 2.38 Å (Ni–Te, the film's atom first); contacts within 1.17 times their covalent radii and 0.7 Å of both atoms' shortest: Ni–Te 11.8 per nm² at 2.38–2.72 Å", "structure": {"cell_A": [[3.195, 7.969, 0.0], [-9.585, 0.0, 0.0], [0.0, 0.0, 38.4]], "symbols": "Te Cu Cu Te Te Cu Cu Te Te Cu Cu Te Te Cu Cu Te Te Cu Cu Te Te Cu Cu Te Te Cu Cu Te Te Cu Cu Te Te Cu Cu Te Te Cu Cu Te Te Cu Cu Te Te Cu Cu Te Ni Ni P Ni Ni P Ni Ni Ni Ni P Ni Ni P Ni Ni Ni Ni P Ni Ni P Ni Ni Ni Ni P Ni Ni P Ni Ni Ni Ni P Ni Ni P Ni Ni Ni Ni P Ni Ni P Ni Ni Ni Ni P Ni Ni P Ni Ni Ni Ni P Ni Ni P Ni Ni Ni Ni P Ni Ni P Ni Ni Ni Ni P Ni Ni P Ni Ni Ni Ni P Ni Ni P Ni Ni Ni Ni P Ni Ni P Ni Ni", "substrate_atoms": 48, "positions_from_the_learned_potential_A": [[-1.6, 7.96, 6.71], [-4.79, 1.98, 8.37], [-3.19, 7.96, 8.89], [-6.39, 1.98, 10.54], [-1.64, 7.95, 13.58], [-5.06, 1.95, 15.22], [-3.35, 7.92, 15.9], [-6.41, 1.98, 17.57], [-4.79, 3.97, 6.71], [-4.79, 5.96, 8.37], [-6.38, 3.98, 8.89], [-6.39, 5.97, 10.54], [-4.88, 3.97, 13.62], [-4.87, 5.98, 15.21], [-6.24, 4.05, 16.02], [-6.4, 6.05, 17.76], [1.6, 7.96, 6.71], [-1.6, 1.98, 8.37], [0.01, 7.96, 8.89], [-3.2, 1.98, 10.54], [1.73, 7.96, 13.58], [-1.39, 1.95, 15.21], [0.05, 7.85, 15.57], [-3.19, 1.91, 17.08], [-1.6, 3.97, 6.71], [-1.6, 5.96, 8.37], [-3.19, 3.98, 8.89], [-3.2, 5.97, 10.54], [-1.65, 3.97, 13.65], [-1.81, 5.99, 15.21], [-3.35, 4.07, 15.79], [-3.24, 6.0, 17.62], [-4.79, 7.96, 6.71], [-7.99, 1.98, 8.37], [-6.38, 7.96, 8.89], [-0.0, 1.98, 10.54], [-7.94, 0.0, 13.6], [-7.76, 2.05, 15.13], [-6.24, 7.95, 15.9], [0.18, 2.07, 17.36], [-7.99, 3.97, 6.71], [1.6, 5.96, 8.37], [0.01, 3.98, 8.89], [-0.0, 5.97, 10.54], [-7.9, 4.03, 13.52], [1.95, 5.97, 15.18], [0.15, 3.96, 15.6], [0.06, 5.88, 17.19], [-1.24, 4.56, 31.69], [-3.53, 3.53, 31.48], [-0.15, 2.77, 31.69], [1.3, 4.57, 31.39], [-6.03, 3.53, 30.86], [-6.2, 1.29, 30.9], [-0.24, 6.38, 30.34], [-4.22, 1.5, 30.08], [-8.18, 2.07, 30.25], [-0.13, 4.01, 29.54], [-7.49, 4.1, 29.31], [-4.17, 3.76, 29.15], [-6.26, 2.33, 28.69], [-2.04, 3.81, 28.66], [-0.38, 1.84, 28.24], [-1.28, 5.83, 27.96], [-7.69, 0.71, 27.7], [1.18, 3.45, 27.38], [-4.82, 2.96, 27.18], [-4.98, 0.74, 27.04], [-1.28, 3.55, 26.52], [0.21, 5.23, 26.34], [-6.65, 2.5, 26.06], [-8.89, 1.35, 25.77], [-3.43, 2.06, 25.59], [-6.53, 0.14, 25.26], [-4.33, 0.13, 24.85], [0.68, 3.67, 24.84], [0.21, 6.31, 24.33], [-6.79, 3.75, 24.26], [-5.27, 1.89, 23.84], [-7.71, 1.81, 23.58], [-1.28, 4.69, 23.32], [-3.65, 3.49, 23.01], [-0.01, 2.95, 22.78], [1.41, 4.69, 22.67], [-6.08, 3.58, 22.12], [-6.23, 1.25, 21.91], [-0.26, 6.48, 21.68], [-4.15, 1.36, 21.47], [-8.21, 2.09, 21.2], [-0.13, 4.15, 20.87], [-7.53, 4.09, 20.4], [-4.08, 3.7, 20.52], [-6.08, 2.4, 19.98], [-2.02, 3.76, 19.86], [-0.56, 1.95, 19.68], [-1.35, 5.79, 19.25], [-2.84, 0.58, 31.69], [-1.94, 7.52, 31.48], [1.45, 6.76, 31.69], [-0.3, 0.58, 31.39], [-4.43, 7.51, 30.86], [-4.61, 5.27, 30.9], [-1.83, 2.39, 30.34], [-2.62, 5.49, 30.08], [-6.58, 6.05, 30.25], [-1.72, 0.03, 29.54], [-9.09, 0.12, 29.31], [-2.58, 7.74, 29.15], [-4.66, 6.31, 28.69], [-0.45, 7.79, 28.66], [1.21, 5.82, 28.24], [-2.87, 1.85, 27.96], [-6.09, 4.69, 27.7], [2.78, 7.44, 27.38], [-3.22, 6.94, 27.18], [-3.38, 4.72, 27.04], [0.31, 7.53, 26.52], [-1.39, 1.25, 26.34], [-5.05, 6.48, 26.06], [-7.3, 5.34, 25.77], [-1.84, 6.04, 25.59], [-4.93, 4.12, 25.26], [-2.73, 4.12, 24.85], [2.27, 7.66, 24.84], [-1.39, 2.33, 24.33], [-5.18, 7.72, 24.24], [-3.67, 5.89, 23.82], [-6.11, 5.79, 23.58], [-2.85, 0.69, 23.34], [-2.04, 7.45, 22.99], [1.59, 6.92, 22.78], [-0.19, 0.71, 22.66], [-4.5, 7.53, 22.05], [-4.61, 5.27, 21.87], [-1.89, 2.52, 21.72], [-2.52, 5.39, 21.38], [-6.61, 6.07, 21.19], [-1.74, 0.11, 20.87], [-9.13, 0.15, 20.38], [-2.54, 7.69, 20.44], [-4.62, 6.4, 19.76], [-0.45, 7.73, 19.9], [1.2, 5.89, 19.45], [-3.01, 1.8, 19.44]], "relaxed_positions_A": [[-1.6, 7.96, 6.71], [-4.79, 1.98, 8.37], [-3.19, 7.96, 8.89], [-6.39, 1.98, 10.54], [-1.62, 7.93, 13.64], [-5.06, 1.93, 15.27], [-3.38, 7.9, 15.93], [-6.37, 1.96, 17.62], [-4.79, 3.97, 6.71], [-4.79, 5.96, 8.37], [-6.38, 3.98, 8.89], [-6.39, 5.97, 10.54], [-4.85, 3.93, 13.65], [-4.9, 5.97, 15.16], [-6.22, 4.04, 16.08], [-6.42, 6.04, 17.79], [1.6, 7.96, 6.71], [-1.6, 1.98, 8.37], [0.01, 7.96, 8.89], [-3.2, 1.98, 10.54], [1.71, 7.94, 13.64], [-1.3, 1.91, 15.25], [0.04, 7.84, 15.65], [-3.14, 1.92, 17.11], [-1.6, 3.97, 6.71], [-1.6, 5.96, 8.37], [-3.19, 3.98, 8.89], [-3.2, 5.97, 10.54], [-1.63, 3.95, 13.75], [-1.82, 5.98, 15.25], [-3.44, 4.1, 15.88], [-3.23, 6.0, 17.68], [-4.79, 7.96, 6.71], [-7.99, 1.98, 8.37], [-6.38, 7.96, 8.89], [-0.0, 1.98, 10.54], [-7.93, 0.0, 13.6], [-7.69, 2.05, 15.12], [-6.17, 7.92, 15.94], [0.2, 2.04, 17.41], [-7.99, 3.97, 6.71], [1.6, 5.96, 8.37], [0.01, 3.98, 8.89], [-0.0, 5.97, 10.54], [-7.91, 4.04, 13.54], [1.97, 5.95, 15.22], [0.25, 3.92, 15.67], [0.04, 5.86, 17.24], [-1.25, 4.57, 31.78], [-3.55, 3.54, 31.57], [-0.16, 2.78, 31.77], [1.28, 4.58, 31.47], [-6.04, 3.54, 30.95], [-6.22, 1.3, 30.99], [-0.25, 6.39, 30.42], [-4.24, 1.51, 30.17], [-8.2, 2.08, 30.34], [-0.14, 4.02, 29.62], [-7.5, 4.11, 29.4], [-4.19, 3.77, 29.24], [-6.27, 2.34, 28.77], [-2.06, 3.82, 28.74], [-0.4, 1.85, 28.33], [-1.29, 5.84, 28.04], [-7.7, 0.72, 27.79], [1.17, 3.46, 27.47], [-4.83, 2.97, 27.26], [-5.0, 0.75, 27.12], [-1.3, 3.56, 26.6], [0.2, 5.24, 26.43], [-6.66, 2.51, 26.14], [-8.91, 1.36, 25.85], [-3.45, 2.07, 25.68], [-6.54, 0.15, 25.35], [-4.35, 0.14, 24.93], [0.66, 3.68, 24.92], [0.19, 6.32, 24.4], [-6.8, 3.76, 24.34], [-5.28, 1.9, 23.91], [-7.72, 1.83, 23.65], [-1.3, 4.71, 23.38], [-3.65, 3.49, 23.08], [-0.04, 2.97, 22.84], [1.39, 4.7, 22.76], [-6.11, 3.58, 22.19], [-6.24, 1.25, 21.99], [-0.26, 6.48, 21.74], [-4.16, 1.39, 21.53], [-8.23, 2.09, 21.28], [-0.13, 4.16, 20.94], [-7.54, 4.08, 20.46], [-4.1, 3.7, 20.59], [-6.08, 2.41, 20.04], [-2.03, 3.77, 19.93], [-0.58, 1.95, 19.72], [-1.34, 5.79, 19.31], [-2.85, 0.59, 31.78], [-1.95, 7.53, 31.57], [1.44, 6.77, 31.77], [-0.32, 0.59, 31.47], [-4.45, 7.52, 30.95], [-4.62, 5.28, 30.99], [-1.85, 2.4, 30.42], [-2.64, 5.5, 30.17], [-6.6, 6.06, 30.34], [-1.74, 0.04, 29.62], [-9.1, 0.13, 29.4], [-2.59, 7.75, 29.24], [-4.68, 6.32, 28.77], [-0.46, 7.8, 28.74], [1.2, 5.83, 28.33], [-2.89, 1.86, 28.04], [-6.11, 4.7, 27.79], [2.77, 7.45, 27.47], [-3.24, 6.95, 27.26], [-3.4, 4.73, 27.12], [0.3, 7.54, 26.6], [-1.4, 1.26, 26.43], [-5.06, 6.49, 26.14], [-7.31, 5.35, 25.85], [-1.85, 6.05, 25.68], [-4.94, 4.13, 25.35], [-2.75, 4.13, 24.93], [2.26, 7.67, 24.92], [-1.41, 2.35, 24.41], [-5.19, 7.73, 24.32], [-3.68, 5.9, 23.89], [-6.12, 5.81, 23.64], [-2.87, 0.7, 23.4], [-2.03, 7.46, 23.06], [1.57, 6.93, 22.85], [-0.21, 0.71, 22.76], [-4.52, 7.53, 22.12], [-4.62, 5.26, 21.95], [-1.89, 2.51, 21.77], [-2.54, 5.42, 21.43], [-6.63, 6.07, 21.26], [-1.74, 0.13, 20.95], [-9.14, 0.16, 20.46], [-2.55, 7.7, 20.51], [-4.65, 6.4, 19.82], [-0.46, 7.75, 19.96], [1.21, 5.89, 19.51], [-3.01, 1.8, 19.49]], "largest_force_eV_per_A": 0.065}, "notes_on_the_results": {"known_limit": "Where a line on other endings gives only their values, their warnings weren't printed. Such an ending may have a field, charge in its bands, next to no gap or rearranged atoms, as about half of those in a test of junctions did. "}, "run_times": ["structure search with the learned potential PET-MAD and D3 (144 atoms): 349 s on 16 vCPUs (AMD EPYC).", "r²SCAN+rVV10 relaxation of a slab in our DFT code, 7 runs (48 to 144 atoms): 36 to 1,589 s each on 16 vCPUs (AMD EPYC, Intel Xeon).", "r²SCAN+rVV10 single point of a slab in our DFT code, 7 runs (48 to 144 atoms): 26 to 414 s each on 16 vCPUs (AMD EPYC, Intel Xeon)."]}